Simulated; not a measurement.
{"formula": "CoC4N2H4Cl2", "space_group": "Cmmm", "property": "magnetic ground state among collinear orders", "method": {"name": "r²SCAN+rVV10", "program": "dft", "known_error": "On insulators without a U in our tests, it told rightly whether a magnet has a net moment or is an antiferromagnet in 124 of 135, missed measured ordered moments by 0.4 μB on average, and gave an order to 9 of 22 that really have none. Its competing phases and elements may have used any of our builds. Put on one zero, their energies agreed within 0.13 meV per atom in nine of ten, but about one magnetic run in fifty ended in another state."}, "notes": ["The moments are spins alone, and a site's is that within a sphere whose radius is about 0.4 of its atom's shortest bond.", "Without a U, the gap in r²SCAN+rVV10 of a compound with moments on an open d shell can be several times too narrow."], "caution": "Some of these results are doubtful; see the notes after them.", "values": {"magnetic_order": "antiferromagnetic", "kind_of_order_is_decided_in_this_method": true, "net_moment_μB_per_formula_unit": 0.0, "site_moments_μB": {"Co": [2.55, -2.55], "N": [0.04, -0.04], "Cl": [0.11, -0.11]}, "list_of_orders_from_another_structure_or_filling": [{"order": "the ground state's order (spins opposed in none of the Co–Co pairs at 3.49 Å and half at 6.95 Å)", "energy_meV_per_magnetic_atom": -317}, {"order": "spins opposed in all of the Co–Co pairs at 3.49 Å and half at 6.95 Å", "energy_meV_per_magnetic_atom": -211}, {"order": "spins opposed in all of the Co–Co pairs at 3.49 Å and all at 6.95 Å", "energy_meV_per_magnetic_atom": -208}, {"order": "spins opposed in all of the Co–Co pairs at 3.49 Å and none at 6.95 Å", "energy_meV_per_magnetic_atom": -208}, {"order": "parallel spins", "energy_meV_per_magnetic_atom": 0}]}, "structure": {"cell": {"a": 6.994, "b": 12.016, "c": 3.491}, "sites": [["Co", "2a", 0, 0, 0], ["C", "8p", 0.0989, 0.4051, 0], ["N", "4g", 0.3011, 0, 0], ["H", "8p", 0.178, 0.328, 0], ["Cl", "4j", 0, 0.1422, 0.5]], "relaxed_in": "r²SCAN+rVV10", "starting_structure": "a measured one from the Crystallography Open Database"}, "ground_state": {"method": "r²SCAN+rVV10", "program": "dft", "energy_above_hull_meV_per_atom": 182}, "notes_on_the_results": {"notes": ["By their coarse meshes of k-points, the list's energies can be several meV off.", "The runs in the list of orders had another structure, spin state or filling of the orbitals than the ground state, so their energies don't measure the coupling of its spins.", "Spins are parallel out to 3.49 Å, and opposed in half of the Co–Co pairs at 6.95 Å and in half at 6.99 Å. The spins form alternating (110) layers, 6.0 Å apart.", "This is the lowest state found from 16 collinear starts. The list's distances and energies, per Co, are from rougher runs with fewer k-points, on one structure close to the final one. With the two compared states relaxed and with the full k-points, this state lies 60 meV per Co below parallel spins. The list leaves out further states, from +0.8 up. In the list, the state at 0 is a metal.", "Parallel spins gain 55 meV per Co when they are relaxed from the opposed order's symmetrised structure, with the net moment held at 3 μB in the primitive cell, instead of the 1.0 that they had reached freely. That shifts atoms by up to 0.08 Å, and the gain includes any tilts or other moves that come with it. The comparison of the orders is with that state.", "In its magnetic order, a distortion strains the crystal by up to 0.4% and shifts atoms by up to 0.02 Å, which is averaged out in the structure that is given."]}}